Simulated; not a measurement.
{"material": "amorphous Al₇₀Mg₃₀ oxide", "family": "silicate glasses and oxynitrides", "design": {"base": "Al", "second": "Mg", "second_percent": 30, "third": null, "third_percent": 0, "fourth": null, "fourth_percent": 0, "nitrogen": 0}, "nominal_atomic_percent": {"Al": 29.79, "Mg": 12.77, "O": 57.45}, "method": "The learned potential PET-MAD-S 1.6 cooled 6 melts of about 101 atoms (starting temperature 3000 to 3600 K) at 66 to 78 K/ps, with its pressure corrected to DFT's, to 45% of their starting temperature, and then to 300 K in a few ps. r²SCAN+rVV10 then relaxed each glass's atoms and volume at 0 K. Springs kept the hot anions from pairing. So fast a quench leaves more disorder than a real glass has, and the composition may really crystallise or unmix. VASP then calculated the cells in r²SCAN+rVV10 at one k-point, without spin. A cell counts as relaxed if no force is over 0.15 eV/Å. A learned potential proposes how the ions follow a strain or a field, and directions in which it slides are pinned. That can leave one cell's modulus a fifth too high. The moduli are Voigt's averages, an upper bound. Neighbours are counted within 1.32 times the cation's usual distance to its three nearest anions, and their means are over the cations. The mean bond length averages each kind of bond's median. The formation energy is from the elements' crystals and molecules, whose runs had their own cutoff and k-meshes, with no correction. The electrons' responses are plain r²SCAN's. The spectrum is of independent electrons on a finer mesh, with the empty bands raised by HSE06's shift. Tauc's line is fitted where α is 30,000 to 200,000 per cm, and no gap is given where it ends well below the cells' lowest transitions. The index is at 633 nm, from ε∞ in a finite field, with that spectrum's dispersion.", "check_against_measurements": {"summary": "Against measurements on dense films and bulk glasses of oxides and oxynitrides, this method's mean error, and its root-mean-square error in a change, were: density 1% low and 5% (45 cases); Young's modulus 18% low and 21% (29 cases); index 1% high and 3% (34 cases); dielectric constant κ 3% low and 37% (76 cases); Tauc gap 13% low and 23% (31 cases, and 1 with no value). Over amorphous materials of all sorts, they were 1% high and 2% for 50 bond lengths, and 1% high and 13% for 53 coordination numbers. No formation energy or thermal conductivity was compared.", "properties": {"density": {"bar": "met", "least_change_taken_as_resolved": "12%"}, "Young's modulus": {"bar": "missed, with an error in a change of 21% (23% among films), against a bar of 11% and 64% for predicting no change", "least_change_taken_as_resolved": "26%"}, "refractive index": {"bar": "missed, with an error in a change of 4.1% among films, against a bar of 3.5% and 19% for predicting no change", "least_change_taken_as_resolved": "7%"}, "dielectric constant κ": {"bar": "missed, with an error in a change of 37% (45% among films), against a bar of 15% and 90% for predicting no change", "least_change_taken_as_resolved": "45%"}, "Tauc gap": {"bar": "missed, with an error in a change of 23%, against a bar of 9% and 39% for predicting no change", "least_change_taken_as_resolved": "26%"}, "mean bond length": {"bar": "missed, with an error in a change of 2.7% among films, against a bar of 2% and 22% for predicting no change", "least_change_taken_as_resolved": "4%"}, "mean coordination number": {"bar": "missed, with an error in a change of 13% (15% among films), against a bar of 10% and 69% for predicting no change", "least_change_taken_as_resolved": "17%"}}}, "density_g_per_cm3": {"mean": 3.059, "standard_error": 0.016, "cells": 6}, "youngs_modulus_gpa": {"mean": 141.992, "standard_error": 2.692, "cells": 6}, "refractive_index": {"mean": 1.665, "standard_error": 0.003, "cells": 4}, "static_dielectric_constant": {"mean": 8.506, "standard_error": 0.113, "cells": 4}, "tauc_gap_ev": {"mean": 5.204, "standard_error": 0.04, "cells": 4}, "mean_coordination": {"mean": 4.564, "standard_error": 0.023, "cells": 6}, "mean_bond_length_angstrom": {"mean": 1.87, "standard_error": 0.003, "cells": 6}, "formation_energy_ev_per_atom": {"mean": -3.154, "standard_error": 0.006, "cells": 6}, "reuss_lower_bound_on_youngs_modulus_gpa": 132.105, "neighbours": {"Al": {"O": {"number": 4.389, "median_distance_angstrom": 1.787}}, "Mg": {"O": {"number": 4.974, "median_distance_angstrom": 2.04}}, "O": {"Al": {"number": 2.277, "median_distance_angstrom": 1.787}, "Mg": {"number": 1.104, "median_distance_angstrom": 2.04}}}, "spectrum": {"note": "Near and below the gap it includes the defect states that so fast a quench leaves.", "photon_energy_ev": [4.2, 4.7, 5.2, 5.7, 6.2, 6.7, 7.2, 7.7, 8.2], "epsilon_2": [0.0, 0.0, 0.009, 0.063, 0.161, 0.37, 0.632, 0.788, 0.917]}, "notes_on_the_results": {"remarks": ["HSE06's highest filled and lowest empty levels at Γ, which may be a defect's, lie 5.52, 4.93, 5.02, 5.04 eV apart in the cells. It puts the six levels on each side of the gap 1.12 eV further apart, on average, than r²SCAN does.", "Tauc's line is fitted to the cells' mean r²SCAN spectrum of independent electrons, raised by that much, where α is 30,000 to 200,000 cm⁻¹. α first reaches 10,000 cm⁻¹ at 5.70 eV and 100,000 cm⁻¹ at 7.10 eV.", "The cells' own indices are 1.659, 1.672, 1.663, 1.666, and those cells' mean density is 3.058 g/cm³."]}, "run_times": ["melt and quench on the learned potential PET-MAD-S 1.6 (with VASP's single points, to correct its pressure), 6 runs (99 to 101 atoms): 5,243 to 6,718 s each on 4 vCPUs (AMD EPYC, Intel Xeon).", "r²SCAN+rVV10 relaxation in VASP, 6 runs (99 to 101 atoms): 217 to 277 s each on 16 vCPUs (AMD EPYC).", "r²SCAN response to a field in VASP, 4 runs (101 atoms): 596 to 1,041 s each on 16 vCPUs (AMD EPYC).", "r²SCAN+rVV10 force constants in VASP, 4 runs (101 atoms): 514 to 866 s each on 16 vCPUs (AMD EPYC).", "r²SCAN+rVV10 elastic constants in VASP, 6 runs (99 to 101 atoms): 547 to 1,217 s each on 16 vCPUs (AMD EPYC, Intel Xeon).", "HSE06 levels in VASP, 4 runs (101 atoms): 83 to 197 s each on 16 vCPUs (AMD EPYC, Intel Xeon).", "r²SCAN optical spectrum in VASP, 4 runs (101 atoms): 398 to 662 s each on 16 vCPUs (AMD EPYC)."]}